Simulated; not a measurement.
{"film": "hydrogenated amorphous silicon nitride (SiN:H) with 20% H", "guest": "V", "charge": "0", "method": "Plane-wave PAW DFT in our DFT code, at Γ, in fixed periodic cells with one added atom of the guest. Many starts were proposed by a learned potential, and r²SCAN found every structure here, with a cutoff of 330 eV, coarse grids and a held total spin. Energies are single points at those structures, with a free spin and the program's search for lower electronic states, in r²SCAN, r²SCAN+rVV10 and PBEsol at 570 eV, and in HSE06 and DD-PBE0 at 510 eV. (The cutoffs are smooth, and the program's warnings quote their upper ends, 10% higher.) Another method may prefer another site, spin or path than r²SCAN's. DD-PBE0 is PBE0 with 1/ε∞ of exact exchange, here 0.28. A full shell with a wide gap was tested for a magnetic state only in r²SCAN. There is no spin–orbit coupling, and no thermal or zero-point term. A cell's highest filled and lowest empty Kohn–Sham levels are given where they lie at the guest, shifted for its images, which can put them outside the gap.", "cells": "The film is modelled by 5 periodic cells, with no surface, which were chosen from 12 for a low energy and a wide gap. Each was built from chosen groups, with no dangling bond, by Wooten, Winer and Weaire's bond switching on our own rough springs, at a chosen 2.5 g/cm³, so its chemistry is assumed, and a deposited film has more defects. The learned potential PET-MAD-S 1.6 then relaxed each, with or without a brief anneal, and kept whichever of 40 or more local disturbances lowered it, and r²SCAN+rVV10 relaxed it to zero stress. This record uses 4 of them. Once relaxed, the fourth has one twofold N.", "check_against_measurements": "This film and charge haven't been checked. In the method's main check, which it missed, singly charged ions' barriers in SiO₂ and As₂Se₃ were about a quarter too low. Six looser comparisons were from 56% too low to 31% too high, and four disputed or doubtful measurements were missed by factors of 2 to 9.", "known_errors": "Cells' barriers scatter by a median 21% of their mean. A missed chain leaves a barrier too high, and a missed site too low. Searched twice as hard from another seed, 11 barriers under 2.8 eV moved by a mean of 7% (37% at worst). Higher ones are usually too high: 11 moved by a mean of 12% (39% at worst), mostly downwards. The RPA, at r²SCAN's structures, differed from 113 full shells' barriers by a mean of 4%, and VASP's r²SCAN from 14 barriers by 1%. In cells four times as large, 9 barriers at charge +1 moved by a mean of 1.4%, and 3 other saddles weren't found again. Real films have rarer and deeper traps, and other defects, than a few small cells do.", "film_alone": {"atoms_in_a_cell": {"Si": 44, "N": 62, "H": 26}, "density_g_per_cm3": 2.55, "r²SCAN_permittivity_at_Γ_as_a_median_of_three_cells": {"static": 6.71, "optical": 3.53}, "gap_at_Γ_eV": {"r²SCAN": 4.3, "r²SCAN+rVV10": 4.19, "PBEsol": 3.71, "HSE06": 5.17, "DD-PBE0": 6.19}, "flaws_summed_over_these_cells": {"N with 4 bonds": 1, "N with 2 bonds": 1}}, "definitions": "A cell's barrier is the highest top on the lowest chain of hops found that takes the guest from its lowest site to a site at least 10 Å away, and counts from the lowest site. The search, in r²SCAN, pulled the guest from the low sites in many directions, ran elastic bands between some of them, converged the saddles that mattered, and relaxed to both sides of each. The other methods were run only at the first site and r²SCAN's one or two highest tops, so they can miss their own highest. It's that atom's own barrier, with no field and no other defect. The charge is the whole cell's, and the barrier has no correction for its images. The film's strain energy is that of its atoms as they stand, with the guest taken away, over the untouched film. Its lasting change compares the last site with the first, each emptied and relaxed. Two of the film's atoms count as bonded up to 0.33 Å over their covalent radii's sum, unless both are Si, Ge, B or P and they share two or more N, O or C neighbours. A bond is listed as broken or made only if their distance also changes by over 0.5 Å, and a metal's contacts with metals, Si or Ge aren't listed.", "this_charge's_mean_energy_over_the_stablest_at_mid-gap_eV": {"r²SCAN": 0.0, "HSE06": 0.0}, "methods_spread_percent_of_r²SCAN's": 2, "methods_agree_on_the_cells'_order": true, "rates": {"about": "log₁₀ of the rate a second of such a move, from each method's mean barrier, with an assumed prefactor of 10¹³ a second, no field, and the film and the charge unchanged. An error of 0.2 eV is 1.5 powers of ten at 400 °C.", "100 °C": {"r²SCAN": -25.1, "r²SCAN+rVV10": -25.4, "PBEsol": -25.1, "HSE06": -25.5, "DD-PBE0": -25.8, "r²SCAN's_slowest_and_fastest_cells": [-34.5, -15.0]}, "400 °C": {"r²SCAN": -8.1, "r²SCAN+rVV10": -8.3, "PBEsol": -8.1, "HSE06": -8.3, "DD-PBE0": -8.5, "r²SCAN's_slowest_and_fastest_cells": [-13.3, -2.5]}}, "by_cell": {"cell 1": {"search": "7 paths that a learned potential proposed, 1139 pulls (126 of them drawing together atoms of the film that had lost a bond) and 24 bands met 377 sites and 90 converged saddles, in 36,489 force calls, of which the last 4,395 gained little or nothing.", "r²SCAN": {"lowest_site": {"film's_bonds_changed": {"broken": {"Si–N": 1, "N–H": 2}, "made": {"Si–H": 1, "N–H": 1}}, "neighbours_Å": "N 2.04, N 2.15, N 2.21, N 2.25, N 2.76", "guest's_Bader_charge_e": 1.41, "cell's_moment_μB": 3.0, "guest's_Hirshfeld_moment_μB": 2.59, "highest_filled_level": {"over_the_film's_valence_edge_eV": 1.94, "share_on_the_guest": 0.75}, "lowest_empty_level": {"over_the_film's_valence_edge_eV": 3.74, "share_on_the_guest": 0.67}, "film's_strain_energy_eV": 4.7, "atoms_within_3.6_Å_of_the_guest_xyz": "N -1.59 0.84 -0.96; N 0.47 1.89 0.92; N 0.27 -2.17 0.33; N -0.99 -0.45 1.96; Si 0.42 -1.60 1.99; N 1.73 -0.50 2.09; N 2.38 -1.26 -1.20; Si 1.49 1.22 2.25; Si 1.25 2.65 -0.50; Si -1.36 2.43 -1.41; N 0.31 2.41 -1.96; Si 1.42 -2.63 -0.91; Si -2.58 -1.22 1.50; H 2.26 -0.97 -2.16; N 2.66 1.73 -0.85; Si -3.25 0.54 -0.85; Si -0.93 2.97 1.42; Si -1.07 -3.30 0.31; Si -1.15 0.81 3.20; N -3.36 -1.05 -0.08; H 0.59 -2.83 -2.12; H -1.71 -3.01 -0.98"}, "highest_top": {"distance_from_the_lowest_site_Å": 7.3, "film's_bonds_changed_since_then": {"broken": {"N–H": 1}, "made": {"N–H": 1}}, "neighbours_Å": "N 2.24, N 2.25, N 2.31, N 2.39, N 2.44", "guest's_Bader_charge_e": 1.4, "cell's_moment_μB": 3.0, "guest's_Hirshfeld_moment_μB": 2.7, "highest_filled_level": {"over_the_film's_valence_edge_eV": 0.68, "share_on_the_guest": 0.8}, "lowest_empty_level": {"over_the_film's_valence_edge_eV": 2.74, "share_on_the_guest": 0.78}, "film's_strain_energy_eV": 6.65, "atoms_within_3.6_Å_of_the_guest_xyz": "N -0.30 -0.15 -2.21; N 2.11 0.21 -0.76; N -1.29 -1.67 0.95; N -1.52 1.66 -0.82; H -1.50 -1.93 -0.06; N 1.43 -1.34 1.47; H 1.33 -0.89 2.38; Si -0.58 1.62 -2.30; Si 0.20 -2.60 1.24; Si 2.83 -0.50 0.70; Si 1.31 -0.67 -2.72; Si -1.52 2.86 0.44; H 1.44 -2.82 -0.81; N -1.67 2.04 1.96; Si 2.38 1.91 -1.29; N 0.70 -3.24 -0.24; Si -1.70 -1.15 -2.63; N 1.01 2.30 -2.33; N -1.83 -2.56 -1.55; N 2.34 2.71 0.24"}, "hops": [{"top_eV": 2.01, "neighbours_at_the_top_Å": "H 1.65, N 2.11, N 2.14, N 2.29, N 2.46, N 2.60", "next_site_eV": 0.25, "neighbours_there_Å": "N 1.99, N 2.21, N 2.25, N 2.29, N 2.35", "guest_moves_Å": 1.3, "film's_largest_move_Å": 3.6, "lesser_sites_passed": 3}, {"top_eV": 1.35, "neighbours_at_the_top_Å": "H 1.86, N 1.99, N 2.74, N 2.80", "next_site_eV": 0.57, "neighbours_there_Å": "H 1.90, N 2.05, N 2.35, N 2.38", "guest_moves_Å": 3.3, "film's_largest_move_Å": 0.7, "lesser_sites_passed": 3}, {"top_eV": 1.39, "neighbours_at_the_top_Å": "N 1.91, H 2.09, N 2.64, N 2.73", "next_site_eV": 0.6, "neighbours_there_Å": "H 1.90, N 2.05, N 2.36, N 2.39", "guest_moves_Å": 0.0, "film's_largest_move_Å": 0.8, "lesser_sites_passed": 2}, {"top_eV": 2.41, "neighbours_at_the_top_Å": "N 2.20, N 2.21, N 2.47, N 2.73", "next_site_eV": 2.04, "neighbours_there_Å": "N 2.25, N 2.27, N 2.36, N 2.39, N 2.44", "guest_moves_Å": 3.8, "film's_largest_move_Å": 1.6}, {"top_eV": 2.47, "neighbours_at_the_top_Å": "N 2.24, N 2.25, N 2.31, N 2.39, N 2.44", "next_site_eV": 0.99, "neighbours_there_Å": "N 2.02, N 2.03, N 2.12, N 2.27, N 2.80", "guest_moves_Å": 2.0, "film's_largest_move_Å": 1.8, "lesser_sites_passed": 3}, {"top_eV": 1.36, "neighbours_at_the_top_Å": "N 1.91, N 1.94, N 2.20", "next_site_eV": 0.79, "neighbours_there_Å": "N 2.07, N 2.12, N 2.20, N 2.40", "guest_moves_Å": 2.4, "film's_largest_move_Å": 1.1, "lesser_sites_passed": 1}], "film's_bonds_changed_at_the_end": {"broken": {"Si–N": 1, "N–H": 1}, "made": {"Si–N": 1, "N–H": 1}}, "lasting_change_in_the_film_eV": 0.71}}, "cell 2": {"search": "14 paths that a learned potential proposed, 339 pulls (64 of them drawing together atoms of the film that had lost a bond) and 13 bands met 278 sites and 65 converged saddles, in 18,849 force calls, of which the last 7,872 gained little or nothing.", "r²SCAN": {"lowest_site": {"film's_bonds_changed": {"broken": {"N–H": 1}}, "neighbours_Å": "H 1.77, N 2.04, N 2.28, N 2.34, N 2.43, N 2.52", "guest's_Bader_charge_e": 1.35, "cell's_moment_μB": 3.0, "guest's_Hirshfeld_moment_μB": 2.6, "highest_filled_level": {"over_the_film's_valence_edge_eV": 2.12, "share_on_the_guest": 0.79}, "film's_strain_energy_eV": 5.28, "atoms_within_3.6_Å_of_the_guest_xyz": "H -1.04 -0.33 -1.39; N -0.98 1.49 0.99; N 1.09 -1.87 -0.72; N 0.84 0.06 2.18; N 1.28 1.97 -0.63; N -0.93 -1.98 1.26; H 0.83 -1.91 -1.71; Si 0.07 1.68 2.29; H -2.54 -1.23 -0.53; H -2.14 0.44 1.93; Si -0.06 -2.93 0.06; Si 0.14 -1.51 2.60; H -1.55 0.68 -2.51; Si 2.80 -1.47 -0.63; Si 2.99 1.48 -0.22; Si 2.59 -0.11 2.17; H 1.02 0.99 -3.10; N 3.22 0.09 -1.17; Si -1.81 2.88 0.57; Si 1.18 2.25 -2.35; N 3.11 -1.29 1.04; Si 0.87 3.42 0.30"}, "highest_top": {"distance_from_the_lowest_site_Å": 7.8, "film's_bonds_changed_since_then": {"broken": {"N–H": 2}, "made": {"N–H": 2}}, "neighbours_Å": "H 1.62, H 1.91, H 2.17, N 2.30, N 2.35", "guest's_Bader_charge_e": 1.29, "cell's_moment_μB": 3.0, "guest's_Hirshfeld_moment_μB": 2.62, "highest_filled_level": {"over_the_film's_valence_edge_eV": 1.19, "share_on_the_guest": 0.79}, "lowest_empty_level": {"over_the_film's_valence_edge_eV": 3.0, "share_on_the_guest": 0.71}, "film's_strain_energy_eV": 6.76}, "hops": [{"top_eV": 1.75, "neighbours_at_the_top_Å": "H 1.78, H 2.04, N 2.05, N 2.25, N 2.80", "next_site_eV": 0.39, "neighbours_there_Å": "H 1.77, N 2.03, N 2.26, N 2.36, N 2.54, N 2.57", "guest_moves_Å": 2.2, "film's_largest_move_Å": 2.2, "lesser_sites_passed": 2}, {"top_eV": 1.26, "neighbours_at_the_top_Å": "H 1.75, H 2.00, N 2.12, N 2.20, N 2.29, N 2.54", "next_site_eV": 0.57, "neighbours_there_Å": "H 1.79, N 2.10, N 2.23, N 2.30, N 2.51", "guest_moves_Å": 2.1, "film's_largest_move_Å": 1.6, "lesser_sites_passed": 2}, {"top_eV": 2.3, "top_is": "the highest point of a pull or a band, as no saddle converged", "neighbours_at_the_top_Å": "H 1.82, H 1.94, N 2.17, N 2.58, N 2.69", "next_site_eV": 1.76, "neighbours_there_Å": "H 1.73, H 1.84, N 2.13, N 2.23, H 2.30", "guest_moves_Å": 3.6, "film's_largest_move_Å": 2.7, "lesser_sites_passed": 3}, {"top_eV": 2.33, "neighbours_at_the_top_Å": "H 1.73, H 1.86, H 1.89, N 2.42", "next_site_eV": 1.49, "neighbours_there_Å": "H 1.78, H 1.96, H 2.02, N 2.09, H 2.32, N 2.35", "guest_moves_Å": 3.1, "film's_largest_move_Å": 1.7, "lesser_sites_passed": 2}, {"neighbours_at_the_top_Å": "H 1.62, H 1.91, H 2.17, N 2.30, N 2.35", "next_site_eV": 2.47, "neighbours_there_Å": "H 1.67, H 2.07, H 2.18, N 2.20, N 2.29", "guest_moves_Å": 3.3, "film's_largest_move_Å": 3.4, "lesser_sites_passed": 2}, {"top_eV": 3.03, "neighbours_at_the_top_Å": "H 1.72, H 1.99, N 2.11, N 2.22", "next_site_eV": 1.64, "neighbours_there_Å": "H 1.91, N 2.15, N 2.21, N 2.34, N 2.50", "guest_moves_Å": 2.5, "film's_largest_move_Å": 1.8, "lesser_sites_passed": 1}], "film's_bonds_changed_at_the_end": {"broken": {"N–H": 2}, "made": {"Si–H": 1, "N–H": 2}}, "lasting_change_in_the_film_eV": 4.36}}, "cell 3": {"search": "14 paths that a learned potential proposed, 870 pulls (36 of them drawing together atoms of the film that had lost a bond) and 22 bands met 335 sites and 102 converged saddles, in 34,304 force calls, of which the last 3,676 gained little or nothing. It had gone on from a lower site that was found after it first ended.", "r²SCAN": {"lowest_site": {"film's_bonds_changed": {"broken": {"Si–N": 2, "N–H": 2}, "made": {"Si–N": 2, "Si–H": 1, "N–H": 1}}, "neighbours_Å": "H 1.96, N 2.01, N 2.15, N 2.26, H 2.28, N 2.60", "guest's_Bader_charge_e": 1.37, "cell's_moment_μB": 3.0, "guest's_Hirshfeld_moment_μB": 2.62, "highest_filled_level": {"over_the_film's_valence_edge_eV": 1.53, "share_on_the_guest": 0.68}, "lowest_empty_level": {"over_the_film's_valence_edge_eV": 3.91, "share_on_the_guest": 0.56}, "film's_strain_energy_eV": 3.11, "atoms_within_3.6_Å_of_the_guest_xyz": "H 1.34 0.64 -1.27; N -1.02 1.73 -0.06; N -1.38 -0.28 -1.62; N -1.98 -0.31 1.04; H 0.52 -2.20 -0.28; H -1.61 0.71 -1.70; N 0.16 0.17 2.59; Si -2.43 -1.04 -0.45; Si -2.27 1.35 1.03; Si -1.23 -0.85 2.48; Si 1.70 -0.23 -2.49; H 2.82 1.00 0.81; H 1.66 -1.63 -2.15; N -1.90 -2.59 -0.27; N -0.85 -2.43 2.14; Si -0.89 -0.95 -3.12; Si -0.30 -3.25 -1.07; Si -1.40 3.22 -0.69"}, "highest_top": {"distance_from_the_lowest_site_Å": 7.6, "film's_bonds_changed_since_then": {"broken": {"Si–N": 2, "N–H": 1}, "made": {"Si–N": 1, "N–H": 1}}, "neighbours_Å": "H 1.72, N 2.02, H 2.15, N 2.18, N 2.71", "guest's_Bader_charge_e": 1.35, "cell's_moment_μB": 3.0, "guest's_Hirshfeld_moment_μB": 2.65, "highest_filled_level": {"over_the_film's_valence_edge_eV": 0.75, "share_on_the_guest": 0.74}, "lowest_empty_level": {"over_the_film's_valence_edge_eV": 2.19, "share_on_the_guest": 0.77}, "film's_strain_energy_eV": 4.74, "atoms_within_3.6_Å_of_the_guest_xyz": "H 0.52 1.20 1.11; N -0.66 -0.98 1.64; H 1.94 0.86 -0.34; N 0.51 -1.82 -1.09; H 0.76 -2.30 -0.20; Si 0.23 2.59 0.51; N -1.41 2.30 -0.13; Si -1.27 -2.51 1.15; H 2.57 -1.05 1.30; Si -1.44 0.01 2.84; H 1.37 2.56 -1.59; N -2.00 -2.64 -0.47; Si 3.32 0.28 -0.46; N 1.29 3.07 -0.72; Si -0.79 -2.90 -1.72; Si 1.97 -2.03 -2.03; N -2.75 0.74 2.01; H -3.11 1.31 -1.15"}, "hops": [{"top_eV": 1.61, "top_is": "the highest point of a pull or a band, as no saddle converged", "neighbours_at_the_top_Å": "H 1.75, N 2.12, N 2.22, N 2.25, N 2.29, Si 2.39, N 2.82", "next_site_eV": 0.35, "neighbours_there_Å": "H 1.91, N 2.05, N 2.08, H 2.16, N 2.29, N 2.73", "guest_moves_Å": 0.1, "film's_largest_move_Å": 3.2, "lesser_sites_passed": 1}, {"top_eV": 1.69, "neighbours_at_the_top_Å": "H 1.82, N 1.97, N 2.03, N 2.80", "next_site_eV": 0.37, "neighbours_there_Å": "H 1.89, N 1.93, N 2.07, N 2.29, N 2.40", "guest_moves_Å": 2.3, "film's_largest_move_Å": 0.5, "lesser_sites_passed": 1}, {"top_eV": 1.56, "neighbours_at_the_top_Å": "N 2.21, N 2.21, N 2.25, N 2.62, N 2.64", "next_site_eV": 0.87, "neighbours_there_Å": "N 2.16, N 2.24, N 2.25, N 2.33, N 2.56, N 2.56", "guest_moves_Å": 5.7, "film's_largest_move_Å": 1.7, "lesser_sites_passed": 5}, {"top_eV": 1.54, "neighbours_at_the_top_Å": "N 2.20, N 2.23, N 2.23, N 2.63, N 2.66", "next_site_eV": 0.2, "neighbours_there_Å": "H 1.94, N 2.14, N 2.14, N 2.33, N 2.46", "guest_moves_Å": 2.8, "film's_largest_move_Å": 1.5, "lesser_sites_passed": 4}, {"top_eV": 2.07, "neighbours_at_the_top_Å": "H 1.72, N 2.02, H 2.15, N 2.18, N 2.71", "next_site_eV": 1.16, "neighbours_there_Å": "N 2.22, N 2.25, N 2.37, N 2.38, N 2.46", "guest_moves_Å": 3.8, "film's_largest_move_Å": 0.8, "lesser_sites_passed": 2}, {"top_eV": 2.02, "neighbours_at_the_top_Å": "N 2.19, N 2.25, N 2.29, N 2.31, N 2.68, N 2.76", "next_site_eV": 1.64, "neighbours_there_Å": "N 2.18, N 2.21, N 2.21, N 2.25, N 2.50", "guest_moves_Å": 1.7, "film's_largest_move_Å": 0.8, "lesser_sites_passed": 1}], "film's_bonds_changed_at_the_end": {"broken": {"Si–N": 2, "N–H": 1}, "made": {"Si–N": 1, "N–H": 1}}, "lasting_change_in_the_film_eV": -0.74}}, "cell 4": {"search": "16 paths that a learned potential proposed, 1468 pulls (161 of them drawing together atoms of the film that had lost a bond) and 27 bands met 506 sites and 141 converged saddles, in 51,591 force calls, of which the last 14,520 gained little or nothing.", "r²SCAN": {"lowest_site": {"film's_bonds_changed": {"broken": {"Si–N": 3, "Si–H": 1}, "made": {"Si–N": 2, "Si–H": 1}}, "neighbours_Å": "N 2.06, N 2.21, N 2.25, N 2.32, H 2.43, Si 2.54", "guest's_Bader_charge_e": 1.26, "cell's_moment_μB": 3.0, "guest's_Hirshfeld_moment_μB": 2.54, "highest_filled_level": {"over_the_film's_valence_edge_eV": 2.12, "share_on_the_guest": 0.67}, "lowest_empty_level": {"over_the_film's_valence_edge_eV": 3.96, "share_on_the_guest": 0.61}, "film's_strain_energy_eV": 2.62, "atoms_within_3.6_Å_of_the_guest_xyz": "N 1.20 1.67 0.08; N 0.51 -1.91 0.99; N 0.26 0.59 2.16; N -1.85 -1.16 0.78; H -0.77 0.98 -2.09; Si 1.59 -0.73 -1.83; Si 0.58 -1.06 2.49; H 1.41 -2.28 0.72; Si 1.69 1.52 1.67; H -2.60 -1.08 0.09; Si -1.00 -2.65 0.56; N 3.11 0.07 -1.42; Si 1.22 3.19 -0.47; N -1.19 -3.05 -1.14; Si -1.01 1.31 3.14; N 1.89 -2.58 -1.64"}, "highest_top": {"distance_from_the_lowest_site_Å": 9.0, "film's_bonds_changed_since_then": {"broken": {"Si–N": 1, "Si–H": 1}, "made": {"Si–Si": 1, "Si–N": 1, "Si–H": 1}}, "neighbours_Å": "N 2.04, N 2.10, N 2.34, N 2.66", "cell's_moment_μB": 3.0, "guest's_Hirshfeld_moment_μB": 2.66, "highest_filled_level": {"over_the_film's_valence_edge_eV": 0.65, "share_on_the_guest": 0.57}, "lowest_empty_level": {"over_the_film's_valence_edge_eV": 2.1, "share_on_the_guest": 0.8}, "film's_strain_energy_eV": 6.05, "atoms_within_3.6_Å_of_the_guest_xyz": "N 1.40 -1.42 0.43; N 0.19 2.09 0.07; N -1.34 0.04 -1.92; H -0.12 2.24 -0.90; H -1.87 -0.71 -1.47; H -0.37 -1.54 1.96; N 1.56 0.19 -2.14; Si 0.11 -0.69 -2.65; Si 1.40 -2.71 -0.69; N 0.49 -2.30 -2.15; N -2.92 0.32 1.27; Si 1.96 2.62 -0.15; Si -1.16 2.95 0.93; N -0.59 -2.51 2.15; Si 2.65 -1.51 1.64; N 3.11 1.51 0.62"}, "hops": [{"top_eV": 3.5, "neighbours_at_the_top_Å": "N 2.11, N 2.21, Si 2.37, Si 2.44", "next_site_eV": 1.96, "neighbours_there_Å": "N 2.12, N 2.18, N 2.20, N 2.40, N 2.70", "guest_moves_Å": 4.5, "film's_largest_move_Å": 1.6, "lesser_sites_passed": 7}, {"top_eV": 2.9, "neighbours_at_the_top_Å": "N 2.12, N 2.16, N 2.18, N 2.40, N 2.75", "next_site_eV": 0.74, "neighbours_there_Å": "N 2.11, N 2.12, N 2.21, N 2.36, N 2.80", "guest_moves_Å": 0.1, "film's_largest_move_Å": 2.4}, {"top_eV": 3.22, "neighbours_at_the_top_Å": "H 1.73, N 2.09, N 2.16, N 2.21", "next_site_eV": 2.21, "neighbours_there_Å": "N 2.11, N 2.23, N 2.26, N 2.40, N 2.45", "guest_moves_Å": 5.5, "film's_largest_move_Å": 1.2, "lesser_sites_passed": 4}, {"top_eV": 2.56, "top_is": "the highest point of a pull or a band, as no saddle converged", "neighbours_at_the_top_Å": "N 2.09, N 2.13, N 2.28, N 2.39", "next_site_eV": 2.22, "neighbours_there_Å": "N 2.08, N 2.23, N 2.44, N 2.51", "guest_moves_Å": 1.6, "film's_largest_move_Å": 1.0}, {"neighbours_at_the_top_Å": "N 2.04, N 2.10, N 2.34, N 2.66", "next_site_eV": 2.9, "neighbours_there_Å": "N 2.11, N 2.19, N 2.44, N 2.62", "guest_moves_Å": 1.1, "film's_largest_move_Å": 2.2, "lesser_sites_passed": 2}, {"top_eV": 3.29, "neighbours_at_the_top_Å": "N 2.13, N 2.16, H 2.39, N 2.48", "next_site_eV": 3.05, "neighbours_there_Å": "N 2.07, N 2.14, N 2.29, N 2.68", "guest_moves_Å": 1.7, "film's_largest_move_Å": 1.5, "lesser_sites_passed": 2}], "film's_bonds_changed_at_the_end": {"broken": {"Si–N": 1, "Si–H": 1}, "made": {"Si–Si": 1, "Si–N": 1, "Si–H": 1}}, "lasting_change_in_the_film_eV": -0.73}}}, "doubts": ["Some of these results are doubtful; see the notes after them."], "notes_on_the_results": {"doubts": ["In cell 1 the guest leaves the film damaged, so a lower way probably exists, which may be a collective one.", "In the single step over the highest top in cell 1, one of the film's atoms moves 0.9 Å, and the guest only 0.3 Å. That may be what frees the guest, or a lower chain may avoid it.", "In cell 2 the guest leaves the film damaged, so a lower way probably exists, which may be a collective one."]}, "run_times": ["further relaxations at one charge, in r²SCAN at the searches' cutoff, in our DFT code, 4 runs (133 atoms): 135 to 166 s each on one H100.", "a stretch of the search for hops, in r²SCAN at the searches' cutoff, in our DFT code, 17 runs (133 atoms): 739 to 4,235 s each on one H100.", "searches for saddles and their ends with a learned potential, and not DFT, 10 runs (133 atoms): 326 to 986 s each on one shared H100.", "saddles from proposed paths, in r²SCAN at the searches' cutoff, in our DFT code, 5 runs (133 atoms): 167 to 912 s each on one H100.", "bands that could complete a lower chain, in r²SCAN at the searches' cutoff, in our DFT code, 5 runs (133 atoms): 55 to 164 s each on one H100.", "single points in r²SCAN, with the search for lower states, in our DFT code, 17 runs (132 to 133 atoms): 108 to 1,123 s each on 8 vCPUs (AMD EPYC 9755).", "single points in r²SCAN, then r²SCAN+rVV10, then PBEsol, with the search for lower states, in our DFT code, 11 runs (133 atoms): 205 to 416 s each on 8 vCPUs (AMD EPYC 9755).", "single points in HSE06, then DD-PBE0, with the search for lower states, in our DFT code, 11 runs (133 atoms): 28 to 67 s each on one H100.", "relaxations of the film with the guest taken out, in r²SCAN at the searches' cutoff, in our DFT code, 5 runs (132 atoms): 244 to 648 s each on 4 vCPUs (AMD EPYC 9755)."]}